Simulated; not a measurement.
{"formula": "CoPt", "space_group": "Cm", "property": "magnetocrystalline anisotropy and orbital moments", "method": {"name": "r²SCAN with spin–orbit coupling, in the projected form, by second variation, summed by tetrahedra, without the spins' canting", "program": "dft", "known_error": "On 20 ferromagnetic metals in our tests, given their measured structures and orders, it had the measured easy direction for 16 and the anisotropy constant within a factor of two for 10, but another order can reverse its sign. r²SCAN has no unique form for spins that can tilt. On 60 random magnets with small cells, in the DFT code but with smearing, older PAW data and coarser k-meshes, the spin–orbit part in its multicollinear form, which we trust less, differed from the projected form's by a median of 21%, and had the other sign for 6."}, "notes": ["The anisotropy field is 2K/M, the magnetic hardness is √(K/μ₀M²), and the bound on the energy product is for a coercivity as large as that field.", "With so heavy an element, second variation can be a third off a self-consistent result.", "The anisotropy is for 0 K, and includes the dipolar energy. We haven't tested the orbital moments against measurements.", "An element's sites are numbered as they come in the structure.", "The remaining notes are on the crystal's structure and ground state.", "r²SCAN puts the magnetic metals Cr, Fe and Co too low in energy beside many of their compounds, so one that has been made can seem unstable, most of all where that element is among its competing phases.", "r²SCAN can give a metal moments that are too large, or that the real one lacks, and can choose the wrong order."], "caution": "The crystal's structure or ground state is in some doubt; see the notes after the results.", "structure": {"cell": {"a": 9.673, "b": 2.686, "c": 6.405, "beta": 106.09}, "sites": [["Co", "2a", 0, 0, 0], ["Co", "2a", 0.0624, 0, 0.5881], ["Co", "2a", 0.3936, 0, 0.2642], ["Pt", "2a", 0.3555, 0, 0.661], ["Pt", "2a", 0.6659, 0, 0.3192], ["Pt", "2a", 0.719, 0, 0.927]], "relaxed_in": "r²SCAN", "starting_structure": "a calculated one from the Alexandria database"}, "values": {"anisotropy_constant_MJ_per_m3": 5.86, "anisotropy_energy_meV_per_magnetic_atom": 0.97, "easy_axis": "a", "hard_axis": "b", "direction_is_clear_of_the_k_point_error": true, "anisotropy_field_T": 14, "magnetic_hardness_parameter": 2.58, "bound_on_the_energy_product_kJ_per_m3": 221, "spin_magnetisation_T": 1.05, "orbital_moments_μB": {"spins along a": {"Co1": 0.067, "Co2": 0.072, "Co3": 0.075, "Pt1": 0.073, "Pt2": 0.086, "Pt3": 0.087}, "spins along [0.18 0 1]": {"Co1": 0.063, "Co2": 0.054, "Co3": 0.079, "Pt1": 0.079, "Pt2": 0.101, "Pt3": 0.093}}}, "measured": ["Measured on CoPt (L10, P4/mmm): magnetic anisotropy constant 5 MJ/m³ (approximate value).", "Measured on CoPt (P4/mmm): magnetic anisotropy constant 4.9 MJ/m³.", "Measured on CoPt (L1_0): magnetic anisotropy constant 4.9 MJ/m³ (uniaxial Ku).", "Measured on CoPt (L1_0, P4/mmm): saturation magnetisation 1.01 T (298 K).", "Measured on CoPt (tetragonal, P4/mmm): saturation magnetisation 1 T."], "ground_state": {"method": "r²SCAN", "program": "dft", "energy_above_hull_meV_per_atom": 49, "magnetic_order": "ferromagnetic"}, "notes_on_the_results": {"notes": ["Spin–orbit coupling is added to the collinear state by second variation. In r²SCAN the spin moments within atomic spheres are Co1 2.17, Co2 2.17, Co3 2.17, Pt1 0.36, Pt2 0.41, Pt3 0.39 μB. The magnetic atoms are taken to be those of Co1, Co2 and Co3.", "The easiest direction is a. Spins along [0.18 0 1] cost 0.97 meV per magnetic atom more, and along b, the hardest, 1.68. The barrier between the first two is K = 5.86 MJ/m³, to within about 0.18 from the k-points and how they are summed.", "In meV per magnetic atom, the energy along [0.18 0 1] less that along a is made of +0.98 from spin–orbit coupling in second variation with smearing, +0.01 from removing the smearing and −0.01 from the dipolar fields between the atoms (without a sample's shape). Half the change in each element's spin–orbit energy is Co −0.21, Pt +1.18. That splits what two elements cause together equally between them, and would add up to the first part if second order were exact.", "Orbital moments are means over a site's atoms, projected on orthogonalised (Löwdin) atomic orbitals, in second variation, and positive where parallel to the atom's spin.", "The dipolar part is summed over the spin density of the run without spin–orbit coupling. It leaves out each atom's field on itself, taking an atom to be all the points that lie nearest to it.", "In its projected form, r²SCAN sees the spin density only along the direction that is being tested, so a tilt of the spins away from that direction has no exchange field. Symmetry lets the spins cant when they lie along some of these directions. The projected form leaves out the energy of that canting, which can exceed the whole anisotropy, and reverse its sign.", "The finest k-mesh has 12,960 points. The directions' energies are summed on it by tetrahedra, which have no smearing but converge more slowly with the k-mesh. The density, the spin and orbital moments and the elements' shares have a Gaussian smearing of 0.1 eV. The PAW data and the cutoff, of 627 eV, are the defaults of the DFT code.", "The remaining notes are on the crystal's structure and ground state.", "Another structure of this formula, a measured one (COD 1525472) in space group P4/mmm, lies 47 meV per atom below the crystal."]}, "run_times": {"this_property": ["r²SCAN single point (6 atoms, 480 k-points, spin-polarised): 53 s on 8 vCPUs (Intel Xeon).", "NumPy and SciPy, dipolar sum over the spin density: 2 s on 8 vCPUs (Intel Xeon).", "r²SCAN single point with force-theorem magnetic anisotropy, continued from the converged state, 2 runs (6 atoms, 480 k-points, spin-polarised): 5.7 min (3,840-point k-mesh for the non-self-consistent bands) and 14 min (12,960-point k-mesh for the non-self-consistent bands) on 8 vCPUs (Intel Xeon).", "Together these used 2.8 vCPU-hours."]}}